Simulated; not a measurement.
{"film": "amorphous In–Ga–Zn oxide (In:Ga:Zn = 2:3:1)", "defect": "one added H", "method": "Plane-wave PAW DFT in VASP 6.6.1, with the potentials In_d, Ga_d_GW, Zn, O and H, at 450 eV, in a periodic amorphous cell of about 72 metal atoms, made self-consistent at the one k-point (¼, ¼, ¼). Each run begins with a rough one in PBEsol, which in a charged cell gives a BRMIX warning, as it starts from neutral atoms. Every run is a single point at a structure that r²SCAN relaxed in our DFT code, in a cell that a learned potential had quenched. A defect's structure is a minimum from a search about one site. It needn't be the lowest there, nor its charge the stable one. The cell has one defect for about 100 O, and a uniform background cancels any charge. Its O are matched to the perfect film's by the least movement, which also names any vacant site, and a distance from the defect is from the nearest of that site and its H. r²SCAN and LAK are meta-GGAs, and HSE06 is a screened hybrid. A quadrupole coupling, as NMR sees it, is C_Q = eQV_zz/h, where V_zz is the largest principal value in size of the electric field gradient at the nucleus, with the atoms at rest and no spin. η is that tensor's asymmetry, from 0 to 1, and near 1 the sign of C_Q means little. Q is 2.85783 for ²H, −25.58 for ¹⁷O, 772 for ¹¹⁵In, 107 for ⁷¹Ga and 122 for ⁶⁷Zn, in mb (Pyykkö, Mol. Phys. 116, 1328, 2018), the last good to 8%. The cores are frozen, so their polarisation is left out. The atoms described are any H, any hydroxyl's O, the nearest metal to any H on metal and, where electrons are trapped, the nearby metal or pair of metals whose spheres gain most s electrons in r²SCAN. Beside an H, those must also match the metals that hold the electrons in our DFT code. If that leaves no O or no metal, the most changed one is added, which is that within 4 Å whose 1s level the defect moves most, up or down. In, Ga and Zn count as bonded to O within 2.65, 2.35 and 2.5 Å, and to H within 2.45, 2.2 and 2.25, and H to O within 1.3.", "film's_making": "The film is modelled by 8 cubic, periodic and stoichiometric cells of 174 atoms, with no surface and no hydrogen of their own. A learned potential cooled each from a melt, at 10 K/ps from 1,900 to 700 K, at no pressure. r²SCAN relaxed the cells to zero pressure, though a cube keeps a shear stress of about 1 GPa, and aged them: it put a vacancy (neutral, and +2) or a proton at each O, or a hydride beside each metal atom, relaxed, undid that and relaxed again, and kept any form that was over 0.04 eV lower with no O–O or metal–metal bond. A wider search can still find lower ones. A sputtered or ALD film isn't made so, and its structure may differ.", "known_errors": "Against PySCF's r²SCAN with all electrons in 11 small molecules, the gradients at In, Ga and Zn were on average 10 to 12% too small with the usual potentials, and 2 to 4% with semicore ones, which free the next s and p shells. With either they were about 4% too small at O, and 3% too large at H. In four cells of amorphous InGaZnO₄, semicore potentials raised In's by 10%, Ga's by 9% and Zn's by 4%. No value here is corrected for that. In five defects' cells with the usual potentials, a cutoff of 600 eV or four k-points moved an element's in r²SCAN by under 1% on average. No larger cell was tried, and no second code has repeated a film.", "lab_check": "Against seven measured couplings of Zn, Ga and O in crystalline oxides and hydroxides, r²SCAN's median miss was 20%, which misses our bar of 15%, LAK's 20% and HSE06's 18%. r²SCAN's were 20 to 26% too small at three Ga, 43% at the one Zn, and up to 17% too large at three O. With semicore potentials, which we tried afterwards, its median miss was 18%. We found none at In or H, or in a film.", "series": "Quadrupole couplings: added H atoms in amorphous In–Ga–Zn oxide (In:Ga:Zn = 2:3:1)", "cell": {"name": "cell 7, site 124", "atoms_with_no_defect": "In24 Ga36 Zn12 O102", "side_Å": 12.98, "film's_density_g/cm³": 5.81}, "charge": "−1", "hydrogen_is": "H on metal", "atoms_within_4_Å_of_the_defect_or_described_below,_by_their_numbers_in_this_cell,_xyz_in_Å": "H 174: 0.00 0.00 0.00; In 19: -0.93 -1.59 0.27; In 5: 0.41 1.81 0.61; O 137: 2.09 0.44 1.06; O 124: -1.82 -0.99 -1.52; O 145: -1.58 2.07 -0.24; O 149: -2.14 -0.50 1.59; Ga 27: -2.16 0.82 -1.46; O 111: 0.71 -2.39 1.25; O 134: 1.34 2.24 -1.28; O 172: 2.25 -1.48 -1.46; In 7: 2.90 0.50 -0.93; Zn 67: -1.14 0.39 2.94; In 22: 1.88 -1.18 2.44; O 103: -0.81 2.22 2.44; O 146: -1.38 1.50 -3.02; O 77: 0.73 0.08 3.58; Ga 24: 1.31 -1.99 -2.93; O 162: 1.09 -0.29 -3.63; O 141: 1.71 2.94 1.91; O 173: -2.00 -3.31 0.65; O 127: -0.13 -3.08 -2.46", "about_this_form": ["This form came from a search for H on metal, which usually isn't the lowest at this charge: in r²SCAN a hydroxyl beside a metal–metal bond is often lower.", "The film doesn't go back once this defect is undone, so its changes include a lasting rearrangement."], "nuclei": [{"nucleus": "²H of atom 174", "is": "an H on metal", "neighbours_(and_how_many_O_each_metal_has)": "In at 1.86 Å (4 O), In at 1.96 Å (5 O); nearest O at 2.39 and 2.57 Å", "C_Q_MHz": {"r²SCAN": 0.064, "LAK": 0.067, "HSE06": 0.066}, "η": {"r²SCAN": 0.05, "LAK": 0.05, "HSE06": 0.07}}, {"nucleus": "¹⁷O of atom 172", "is": "the most changed O within 4 Å", "neighbours_(and_how_many_O_each_metal_has)": "Ga at 1.82 Å (4 O), In at 2.13 Å (5 O), In at 2.15 Å (6 O)", "from_the_defect_Å": 3.06, "in_the_perfect_film": "Ga at 1.92 Å (4 O), Ga at 2.15 Å (5 O), In at 2.17 Å (5 O), In at 2.26 Å (6 O)", "moved_from_there_Å": 0.91, "in_the_perfect_film_in_r²SCAN": {"C_Q_MHz": -1.16, "η": 0.54}, "C_Q_MHz": {"r²SCAN": 4.84, "LAK": 4.48, "HSE06": 5.07}, "η": {"r²SCAN": 0.4, "LAK": 0.4, "HSE06": 0.41}}, {"nucleus": "¹¹⁵In of atom 19", "is": "the nearest metal to an H on metal", "neighbours": "O at 2.06, 2.07, 2.09 and 2.09 Å; H at 1.86 Å; nearest metal Ga at 3.21 Å", "from_the_defect_Å": 1.86, "in_the_perfect_film": "O at 2.07, 2.07, 2.09, 2.11 and 2.33 Å; nearest metal Ga at 3.26 Å", "moved_from_there_Å": 0.13, "in_the_perfect_film_in_r²SCAN": {"C_Q_MHz": 206, "η": 0.97}, "C_Q_MHz": {"r²SCAN": 250, "LAK": 247, "HSE06": 259}, "η": {"r²SCAN": 0.55, "LAK": 0.55, "HSE06": 0.55}}], "other_atoms_within_4_Å": {"columns": "the atom (and its neighbours), its distance from the defect in Å, C_Q in MHz in the perfect film in r²SCAN, the same here in r²SCAN, LAK and HSE06, and η here in r²SCAN", "rows": ["In 5 (5 O and 1 H, was 5 O) 1.96 201 173 170 183 0.64", "O 137 (In4) 2.39 -1.65 -1.96 -1.83 -2.07 0.39", "O 124 (InGa2) 2.57 5.73 5.28 4.86 5.54 0.63", "O 145 (In2Ga) 2.62 5.03 4.84 4.48 5.06 0.68", "O 149 (InGaZn) 2.71 5.27 5.25 4.91 5.41 0.46", "Ga 27 (4 O) 2.73 11.8 15.4 15.4 15.9 0.54", "O 111 (In2Ga) 2.79 3.97 5.33 4.92 5.57 0.19", "O 134 (In3Zn) 2.91 3.18 3.42 3.11 3.68 0.74", "In 7 (6 O) 3.09 -152 -93 -92 -99 0.84", "Zn 67 (4 O) 3.18 15.6 20.1 20.4 20.6 0.45", "In 22 (5 O, was 6 O) 3.30 290 -197 -195 -210 0.56", "O 103 (In3Zn) 3.40 -2.46 -2.00 -1.84 -2.16 0.90", "O 146 (InGa2Zn) 3.65 -3.02 -2.92 -2.77 -3.03 0.89", "O 77 (In2Zn) 3.65 3.71 3.20 2.95 3.42 0.39", "Ga 24 (4 O) 3.78 18.9 -14.3 -14.2 -14.8 0.92", "O 162 (InGa2) 3.80 -2.87 5.10 4.72 5.34 0.42", "O 141 (In3Zn) 3.90 -3.89 -2.49 -2.44 -2.50 0.30", "O 173 (In2Ga) 3.92 4.82 4.86 4.43 5.14 0.22", "O 127 (Ga3) 3.94 4.20 5.19 4.82 5.38 0.36"]}, "run_times": ["r²SCAN ground state, with core levels and field gradients, in VASP, 2 runs (174 to 175 atoms): 748 to 1,232 s each on 16 vCPUs (AMD EPYC, Intel Xeon).", "LAK ground state, with core levels and field gradients, in VASP (175 atoms): 1,205 s on 16 vCPUs (Intel Xeon).", "HSE06 ground state, with core levels and field gradients, in VASP (175 atoms): 3,267 s on 16 vCPUs (Intel Xeon)."]}